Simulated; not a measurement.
{"formula": "NbCoAs", "space_group": "Pnma", "property": "surface energy and work function", "of": {"face": "(2 1 0)", "termination": "As, with Nb at 0.24 Å beneath it as cut"}, "method": {"name": "r²SCAN on a slab", "program": "dft", "known_error": "In our r²SCAN tests on four faces of Fe and Ni, work functions were 0.25 to 1.0 eV too low, and Fe's mean surface energy matched measurement; other magnets' are untested."}, "notes": ["The slab was started in the crystal's magnetic order, and no other was tried at the face.", "The surface stress is rough: in our test on one face of a metal, it went from 0.8 to 1.9 N/m with the mesh and the thickness.", "The moments are sizes, for each element's outermost atoms, however deep those lie. Each is within a sphere whose radius is about 0.4 of its atom's shortest bond, so a change in that bond at the face changes the value by that alone.", "The slab is bare and stoichiometric. A learned potential (PET-OMat) chose its cut and starting positions, from which r²SCAN relaxed it. A reconstruction may have been missed, and no other thickness was tried.", "The remaining notes are on the crystal's structure and ground state.", "r²SCAN puts the magnetic metals Cr, Fe and Co too low in energy beside many of their compounds, so one that has been made can seem unstable, most of all where that element is among its competing phases.", "r²SCAN can give a metal moments that are too large, or that the real one lacks, and can choose the wrong order."], "values": {"surface_energy_J_per_m2": 1.6, "work_function_eV": 4.31, "tensile_surface_stress_averaged_over_directions_N_per_m": 2.8, "outer_atoms_move_out_from_slab_middle_A": {"As": 0.1}, "moment_within_spheres_of_topmost_atoms_μB": {"Co": 1.31}, "their_moment_within_spheres_in_the_crystal_μB": {"Co": 0.84}}, "structure": {"cell": {"a": 6.302, "b": 3.715, "c": 7.139}, "sites": [["Nb", "4c", 0.02, 0.25, 0.1712], ["Co", "4c", 0.1462, 0.25, 0.5659], ["As", "4c", 0.28, 0.25, 0.8793]], "relaxed_in": "r²SCAN", "starting_structure": "a calculated one from the Materials Project", "slab": {"atoms": 60, "thickness_A": 12.0, "surface_cell": {"a": 7.14, "b": 9.74, "gamma": 90.0}}}, "ground_state": {"method": "r²SCAN", "program": "dft", "energy_above_hull_meV_per_atom": 32, "magnetic_order": "ferromagnetic"}, "notes_on_the_results": {"notes": ["The cut breaks 17.3 Nb–Co (2.84 to 2.90 Å), 11.5 Co–As (2.33 to 2.34 Å), 11.5 Nb–As (2.67 to 2.69 Å), 8.6 Nb–Nb (3.08 to 3.35 Å) and 2.9 Co–Co (2.78 Å) bonds per nm², for the two new faces together."]}, "run_times": {"this_property": ["The learned potential PET-OMat, first guess at the structure, which DFT may not use (12 atoms): 9 s on 4 vCPUs (AMD EPYC).", "The learned potential PET-OMat, screening and relaxations of candidate slabs, 3 runs (at most 96 atoms): from 61 s (1 face) to 4.6 min (13 faces) on 16 vCPUs (AMD EPYC), summing to 6.7 min.", "r²SCAN relaxation in a fixed cell, 4 runs (spin-polarised, cell with vacuum, 6 steps): from 87 s (24 atoms, 60 k-points) to 5.0 min (48 atoms, 30 k-points) on 16 vCPUs (AMD EPYC), summing to 14 min.", "r²SCAN single point, 7 runs (spin-polarised): from 33 s (12 atoms, 1,350 k-points) to 5.7 min (60 atoms, 48 k-points, cell with vacuum) on 16 vCPUs (AMD EPYC), summing to 16 min.", "Together these used 9.6 vCPU-hours.", "These runs were for 4 cuts of its faces together."]}}